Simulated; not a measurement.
{"formula": "KNaEuTaO5", "space_group": "P4/nmm", "property": "relaxed structure and formation energy", "method": {"name": "r²SCAN", "program": "dft", "known_error": "On oxides and halides in our tests, it missed measured formation enthalpies by 0.07 eV per atom and volumes by 1% on average. Its competing phases and elements may have used any of our builds. Put on one zero, their energies agreed within 0.13 meV per atom in nine of ten, but about one magnetic run in fifty ended in another state."}, "notes": ["A learned potential took the relaxation's first steps, and DFT finished it. No distortion of lower symmetry was looked for, except any that an order of spins or orbitals brings, so the crystal may be unstable against one.", "The values with spin–orbit coupling rest on a further run, with no atom moved and the spins started along c. All the others leave it out.", "The hull is built from a list of measured and predicted phases of these elements, in the same method. Most of those were relaxed by a learned potential and then loosely by DFT, which in a few left the potential's cell as it was.", "In our tests the cohesive energies of 22 transition metals missed by 0.4 eV per atom on average, and a compound carries its elements' errors in proportion.", "A label such as O1 counts that element's sites, in the structure's order.", "Our list of phases has no other structure of this formula, so none was compared.", "r²SCAN puts Eu's filled 4f levels too high, which narrows the gap of a compound of divalent Eu or closes it, and its volume can be 5% too small. It also binds trivalent Eu too weakly, by about 0.6 eV for each Eu atom beyond its usual error, in our test against measurement.", "Beside the open 4f shell of trivalent Ce, Eu or Yb, the gap in r²SCAN usually opens at the 4f levels, and was 4 to 8 times too narrow in our tests on five oxides.", "r²SCAN can choose the wrong magnetic order, or give one to a crystal that really has none."], "caution": "Some of these results are doubtful; see the notes after them.", "values": {"formation_energy_eV_per_atom": -2.824, "energy_above_hull_meV_per_atom": 0, "cohesive_energy_eV_per_atom": 5.74, "band_gap_eV": 0.82, "gap_is_direct": false, "least_direct_gap_eV": 0.89, "density_g_per_cm3": 5.95, "volume_Å3_per_atom": 14.74, "magnetic_order": "antiferromagnetic", "kind_of_order_is_decided_in_this_method": true, "net_moment_μB_per_formula_unit": 0.0, "formation_energy_with_spin_orbit_eV_per_atom": -2.83, "band_gap_with_spin_orbit_eV": 0.78, "dimensions_of_bonding": 3, "is_polar": false, "nearest_neighbours_Å": {"Ta–O": 1.84, "Na–O": 2.28, "Eu–O": 2.45, "K–O": 2.86}, "neighbours": {"K": "12 O (4 at 2.86 and 8 at 3.38 Å) [distorted KO₁₂ cuboctahedron]", "Na": "5 O at 2.28 Å [NaO₅ square pyramid]", "Eu": "8 O at 2.45 Å [EuO₈ cube]", "Ta": "5 O (1 at 1.84 and 4 at 1.95 Å) [TaO₅ square pyramid]", "O1": "1 Ta at 1.84 Å, 1 Na at 2.28 Å and 4 K at 2.86 Å", "O2": "1 Ta at 1.95 Å, 1 Na at 2.28 Å, 2 Eu at 2.45 Å and 2 K at 3.38 Å"}, "shortest_distances_of_other_pairs_Å": {"Eu–Ta": 3.46, "K–Na": 3.47, "Na–Eu": 3.54, "K–Ta": 3.55}, "lowest_mixture_of_other_formulas": [{"formula": "K2Na2Eu4Ta2O13", "space_group": "C2/c", "share_of_atoms": 0.639, "formation_energy_eV_per_atom": -2.893, "structure_is_from": "the Materials Project"}, {"formula": "Na3TaO4", "space_group": "C2/m", "share_of_atoms": 0.148, "formation_energy_eV_per_atom": -2.521, "structure_is_by_analogy": true}, {"formula": "KTaO3", "space_group": "Pm-3m", "share_of_atoms": 0.139, "formation_energy_eV_per_atom": -2.928, "structure_is_from": "the Materials Project"}, {"formula": "K3TaO4", "space_group": "P-1", "share_of_atoms": 0.074, "formation_energy_eV_per_atom": -2.459, "structure_is_by_analogy": true}], "energy_above_that_mixture_meV_per_atom": -13}, "measured": ["Measured at 294 K: a = 5.688 Å and c = 8.226 Å (Roof et al., Journal of the American Chemical Society, 2009; COD 4104100). The relaxed volume is 0.3% smaller. In the measured cell, the relaxed fractional coordinates put every atom within 0.02 Å of its measured place.", "Measured: volume 14.78 Å³/atom (294 K, diffraction)."], "structure": {"origin_choice": 2, "cell": {"a": 5.683, "c": 8.214}, "sites": [["K", "2a", 0.75, 0.25, 0], ["Na", "2c", 0.25, 0.25, 0.242], ["Eu", "2b", 0.75, 0.25, 0.5], ["Ta", "2c", 0.25, 0.25, 0.7404], ["O", "2c", 0.25, 0.25, 0.9649], ["O", "8j", 0.0185, 0.0185, 0.6693]], "relaxed_in": "r²SCAN", "before_relaxation": {"source": "a measured one from the Crystallography Open Database", "space_group": "P4/nmm", "origin_choice": 2, "cell": {"a": 5.688, "c": 8.226}, "sites": [["K", "2a", 0.75, 0.25, 0], ["Na", "2c", 0.25, 0.25, 0.2402], ["Eu", "2b", 0.75, 0.25, 0.5], ["Ta", "2c", 0.25, 0.25, 0.7395], ["O", "2c", 0.25, 0.25, 0.9631], ["O", "8j", 0.0186, 0.0186, 0.6686]]}}, "notes_on_the_results": {"notes": ["Through its 5 O, Na shares edges with 4 Eu, and corners with 5 Ta. Through its 8 O, Eu shares edges with 4 Na, 4 Eu and 4 Ta. Through its 5 O, Ta shares edges with 4 Eu, and corners with 5 Na. That count leaves out K.", "The formation energy is relative to bcc K, bcc Na, distorted bcc Eu (antiferromagnetic in r²SCAN), bcc Ta and O₂ molecules.", "The relaxed crystal is itself among the listed phases, one from the Materials Project, and the Materials Project or the COD lists a sample in its space group.", "Its Eu has a moment of about 6 μB, which marks it as trivalent, or nearly so. The real trivalent ion has no moment in its ground state, since its orbital moment, which is left out here, cancels its spin. r²SCAN also puts its one empty majority-spin 4f level at or just above the Fermi level, which closes any real gap or makes it far too narrow.", "The band gap is indirect, from R to A. The least direct gap lies at A."]}, "run_times": {"relaxation_and_ground_state": ["r²SCAN single point, 5 runs (18 atoms, spin-polarised): from 17 s (64 k-points, light settings) to 57 s (150 k-points) on 4 vCPUs (AMD EPYC), summing to 2.6 min.", "r²SCAN single point, 7 runs (spin-polarised): from 12 s to 18 s (both of those: 36 atoms, 32 k-points, light settings) on 16 vCPUs (AMD EPYC), summing to 1.8 min.", "r²SCAN relaxation (18 atoms, 64 k-points, spin-polarised, 7 steps): 23 s on 16 vCPUs (Intel Xeon).", "r²SCAN single point with band energies, 2 runs (18 atoms, 150 k-points, spin-polarised): 25 s (bands at 31 k-points) and 35 s (bands at 79 k-points) on 16 vCPUs (AMD EPYC).", "r²SCAN single point with band energies (18 atoms, 75 k-points, bands at 12 k-points, spin-polarised): 39 s on 4 vCPUs (AMD EPYC).", "r²SCAN+SOC single point with band energies (18 atoms, 75 k-points, bands at 12 k-points): 99 s on 16 vCPUs (AMD EPYC).", "Together these used 90 vCPU-minutes."]}}